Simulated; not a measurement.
{"formula": "SbSeI", "space_group": "Pnma", "property": "the electronic and static permittivities, Born charges and optical vibrations at Γ", "method": {"name": "the dielectric response, starting from the crystal as relaxed in PBE+D3", "program": "our DFT code", "run_in": "PBE+D3", "as_run": ["Our DFT code calculated the response to a field and the vibrations at Γ by perturbation theory in PBE+D3, for the relaxed crystal."], "by_quantity": ["birefringence: PBE+D3, of the electrons alone, at long wavelengths; in size", "refractive index: PBE+D3, of the electrons alone, at long wavelengths"], "in_general": "Perturbation theory gives the electronic permittivity and, except in most magnets, the Born charges. Where it can't take the ground state's functional, another stands in. Harmonic vibrations give the ions' part. Against measurements, r²SCAN's electronic permittivity was typically 5% off (HSE06's 2%), at worst 31% high or 66% low, and the top frequency 3%. Across 120 crystals, r²SCAN's static permittivity was typically 4% off below 20, and 21% above. Our DFT code gives the electrons' response and force constants. A repeat uses VASP. Our own scripts take slopes where runs give only forces or Berry phases, impose symmetry and sum rules, find the modes, and apply Gonze and Lee's formulas.", "caveats": ["In our tests r²SCAN's ε∞ was 7% above measurement in GaAs, but 29% in Cu₂O, whose band edge has d states."]}, "notes": ["Our DFT code calculated the response to a field and the vibrations at Γ by perturbation theory in PBE+D3, for the relaxed crystal."], "caution": "Some of these results are doubtful; see the notes after them.", "structure": {"cell": {"a": 8.637, "b": 4.111, "c": 10.406}, "sites": [["Sb", "4c", 0.1231, 0.25, 0.1289], ["Se", "4c", 0.3315, 0.25, 0.4503], ["I", "4c", 0.0159, 0.25, 0.6723]], "relaxed_in": "PBE+D3", "starting_structure": "a measured one from the Crystallography Open Database"}, "values": {"electronic_permittivity": 11.95, "static_permittivity": 42.8, "refractive_index": 3.458, "birefringence": 0.817, "lowest_optical_vibration_at_Γ_in_cm⁻¹": 28, "highest_vibration_at_Γ_without_the_longitudinal_shift_in_cm⁻¹": 206, "highest_vibration_at_Γ_with_the_longitudinal_shift_in_cm⁻¹": 211}, "notes_on_the_results": {"notes": ["Electronic permittivity ε∞, with the ions held: 9.31 along a, 14.97 along b and 11.58 along c, with a mean of 11.95. Well below the gap and above the vibrations, the mean gives a refractive index of 3.458, and the birefringence is 0.817. In PBE+D3, whose gaps are usually too narrow, the least direct gap is only 1.36 eV, so the index and the figures that follow from it may be too large. In our tests r²SCAN's ε∞ was 7% above measurement in GaAs, but 29% in Cu₂O, whose band edge has d states.", "Born charges in e, as means over directions: Sb +4.22 (principal values +2.14, +3.95 and +6.57), Se −1.82 (principal values −3.27, −1.62 and −0.57), I −2.40 (principal values −3.30, −2.99 and −0.91).", "Static permittivity, with the ions free and the cell held: 12.9 along a, 91.3 along b and 24.1 along c, with a mean of 42.8. Of the 30.8 that the ions add to the mean, 23.4 comes from the vibration at 54 cm⁻¹ (kinetic energy 50% I and 50% Sb). The lowest vibration that adds 0.1 or more is at 33 cm⁻¹ (48% I, 32% Sb and 21% Se), and adds 0.24. The polar vibrations' mean frequency, weighted by what each adds and taken over inverse squares, is 57 cm⁻¹.", "Optical vibrations at Γ, without the longitudinal shift, run from 28 to 206 cm⁻¹, and number 33. The lowest one's kinetic energy is 59% Sb, 22% Se and 19% I, and the highest one's 70% Se and 30% Sb. With the field that a long polar wave brings, the highest frequency in any direction is 211 cm⁻¹, and that vibration's kinetic energy is 57% Se and 42% Sb."], "on_the_method": {"caveats": ["In PBE+D3, whose gaps are usually too narrow, the least direct gap is only 1.36 eV, so the index and the figures that follow from it may be too large."]}}, "run_times": {"this_calculation": ["Our DFT code, PBE+D3 DFPT Γ-point phonons, permittivity and Born charges with their ground state (12 atoms, 72 k-points, 1,600-point k-mesh for the field's response in a reduced basis): 7.3 min on 16 vCPUs (AMD EPYC)."]}}